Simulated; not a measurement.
{"formula": "Li4Sr3Sb4", "space_group": "Immm", "property": "optical response and colour of a metal", "method": {"name": "r²SCAN+rVV10", "program": "dft", "known_error": "In our tests on 21 metals, its reflectance near 633 nm missed the measured one by 4 percentage points in the median, but by 19 to 28 in copper, TiN and AuAl₂, and in an earlier test by 38 in VN."}, "notes": ["The spectrum is that of independent particles, without local fields or spin–orbit coupling. The free electrons' damping isn't calculated, but taken as 0.1 eV. The transitions between bands are smeared by 0.1 eV, and their lifetimes, which would smooth peaks and dips, are left out.", "A reflectance is a flat surface's at normal incidence, and the colour is that of its mirror reflection in daylight. They and ε are means over polarisations. The film is free-standing and has that mean ε, and the sunlight is AM1.5G. The sphere is far smaller than the wavelength, and a value for a range is a mean over photon energy."], "caution": "Some of these results are doubtful; see the notes after them.", "values": {"unscreened_plasma_energy_of_free_electrons_eV": null, "polarisation_of_plasmon_and_onset": "none, as they are those of the mean ε", "lowest_plasmon_eV": null, "interband_onset_eV": 0.91, "reflectance_percent": {"450 nm": 39, "550 nm": 33, "633 nm": 31, "650 nm": 31}, "permittivity_at_633_nm": {"ε1": 11, "ε2": 3.2}, "interband_ε2": {"0.5 eV": 0.88, "0.75 eV": 0.71, "1 eV": 1.5, "1.25 eV": 1.5, "1.5 eV": 2.2, "2 eV": 3.2, "3 eV": 12, "5 eV": 7.7}, "colour_CIELAB": {"L*": 64, "a*": 0, "b*": -7, "C*": 7}, "sunlight_absorbed_by_an_opaque_piece_percent": 69, "daylight_through_a_10_nm_film_percent": 54, "width_of_hyperbolic_range_eV": 0.07, "absorption_of_a_small_sphere_in_water_um2_per_um3": {"400 to 700 nm": 4.6, "700 to 1350 nm": 1.4}, "mean_interband_ε2_from_800_to_2500_nm": 1.3}, "structure": {"cell": {"a": 4.808, "b": 7.471, "c": 15.8}, "sites": [["Li", "8l", 0, 0.3065, 0.3241], ["Sr", "2a", 0, 0, 0], ["Sr", "4j", 0.5, 0, 0.3694], ["Sb", "4h", 0, 0.1904, 0.5], ["Sb", "4i", 0, 0, 0.2134]], "relaxed_in": "r²SCAN+rVV10", "starting_structure": "a measured one from the Crystallography Open Database"}, "ground_state": {"method": "r²SCAN+rVV10", "program": "dft", "energy_above_hull_meV_per_atom": 0, "magnetic_order": "none"}, "notes_on_the_results": {"notes": ["In this method it is a semimetal, whose few free carriers depend on how the Fermi level is smeared. Their plasma energy comes out about 1.1 eV (1.0 along a, 1.6 along b and 0.4 along c), which is too rough to count as a value, and the plasmon gets none either.", "Up to 8 eV, the mean ε₂ of the transitions between bands has a local peak of 17 at 3.6 eV. It first reaches 1 at 0.91 eV.", "At 633 nm, depending on the polarisation, it reflects 28% along a, 33% along b and 31% along c, a contrast of 5 points.", "The absorption of a small sphere of it in water has no strong, clear peak between 0.5 and 5 eV, but rises to 70 μm² per μm³ by 5 eV. The sphere's plasmon needs ε₁ near −3.5 and a small ε₂.", "From 0.3 eV, the lowest energy that is looked at, to 0.37 eV the crystal is hyperbolic: ε₁ is negative for one polarisation and positive for another, and in both larger in size than ε₂. The loss matters least at 0.30 eV, where ε is 0.26 + 3.7i along a, −15 + 10i along b and 8.3 + 1.8i along c. Its upper end is set by the negative ε₁, and just beyond it ε is −5.4 + 5.8i along b."]}, "run_times": {"this_property": ["r²SCAN+rVV10 single point with independent-particle optics (11 atoms, 240 k-points, 94 empty bands): 6.8 min on 16 vCPUs (AMD EPYC)."]}}